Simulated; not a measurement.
{"formula": "Mn4CoRu3", "space_group": "P4/mmm", "property": "orbital make-up of the electronic states", "method": {"name": "r²SCAN, with Löwdin's projections of the states", "program": "our DFT code", "known_error": "In our tests on 61 crystals, our DFT code and VASP agreed within 0.05 eV on a centre and 1 point on a share nine times in ten, but another choice of orbitals often changes a share by 10 to 60% of itself, and typically moves a centre by 0.1 eV, or by 0.3 for an early metal's d and 0.7 for a metal's p."}, "notes": ["Our DFT code projects the states on free atoms' orbitals, made orthogonal by Löwdin's method, and our own script averages over energy, so counts and shares are approximate.", "A shell's centre is the mean energy of the middle 80% of its filled states, over all its element's atoms, and its marks are the means around their 10% and 90% points. Its count includes its share of the bonds, so a formally empty shell has one too.", "Energies are from the Fermi level, and states are counted down to −12 eV. A shell may have gaps between its marks, so its centre is a mean and needn't be a level. Weight in a distant band can pull a mark far out, and the centre too.", "Densities of states are of both spins, and are converged to about 5%, except beside narrow peaks and in dips. Those at the Fermi level are averaged over about 0.1 eV, so beside a steep edge they take in its tail.", "The rest of the states lies in shells that aren't named, such as most elements' outer s, or in no orbital, as between the atoms. Most metals' empty p shells aren't projected on, so their neighbours' counts and shares take in part of that weight.", "The remaining notes are on the crystal's structure and ground state.", "r²SCAN puts the magnetic metals Cr, Fe and Co too low in energy beside many of their compounds, so one that has been made can seem unstable, most of all where that element is among its competing phases.", "r²SCAN can give a metal moments that are too large, or that the real one lacks, and can choose the wrong order.", "r²SCAN's large moments on Mn made several metals' volumes over 5% too large in our tests."], "structure": {"cell": {"a": 2.95, "c": 11.946}, "sites": [["Mn", "2g", 0, 0, 0.1155], ["Mn", "2g", 0, 0, 0.3727], ["Co", "1c", 0.5, 0.5, 0], ["Ru", "1d", 0.5, 0.5, 0.5], ["Ru", "2h", 0.5, 0.5, 0.2463]], "relaxed_in": "r²SCAN", "starting_structure": "a calculated one from the Alexandria database"}, "values": {"filled_shells": {"Mn 3d": {"electrons_per_atom": 5.6, "centre_eV": -2.59, "lower_mark_eV": -4.6, "upper_mark_eV": -0.8}, "Co 3d": {"electrons_per_atom": 7.9, "centre_eV": -1.88, "lower_mark_eV": -3.9, "upper_mark_eV": -0.7}, "Ru 4d": {"electrons_per_atom": 7.4, "centre_eV": -2.74, "lower_mark_eV": -4.8, "upper_mark_eV": -0.7}}, "states_at_the_fermi_level_per_eV_per_atom": 0.63, "mean_states_per_eV_per_atom_in_ranges_from_the_fermi_level": {"−1.5 to 0 eV": 1.46, "−0.3 to 0 eV": 0.69, "0 to 0.3 eV": 0.55, "0 to 1.5 eV": 0.6}, "shares_at_the_fermi_level_percent": {"Ru 4d": 48, "Mn 3d": 28, "Co 3d": 6, "the rest": 17}, "states_at_the_fermi_level_per_eV_per_atom_of_its_element": {"Mn 3d": 0.35, "Co 3d": 0.33, "Ru 4d": 0.8}}, "ground_state": {"method": "r²SCAN", "program": "our DFT code", "energy_above_hull_meV_per_atom": 26, "magnetic_order": "ferromagnetic"}, "notes_on_the_results": {"notes": ["Within 1.5 eV of the Fermi level the density of states, per eV and atom and averaged over about 0.1 eV, is highest (2.41) at −1.30 eV. It stays above half of that from −2.03 to −0.58 eV, which reaches beyond those 1.5 eV. Within 1.5 eV of the Fermi level it is lowest (0.45) at +1.25 eV."]}, "run_times": {"this_property": ["Our DFT code, r²SCAN single point with density of states (8 atoms, 432 k-points, 2,904-point k-mesh for the density of states, spin-polarised): 34 s on 16 vCPUs (Intel Xeon)."]}}